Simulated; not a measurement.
{"material": "PtTe₂ on ZrNI", "family": "stacked monolayers of unlike semiconductors", "design": {"first": "ZrNI", "second": "PtTe2"}, "what": "The band offsets of one monolayer on another. The barrier for an electron is the second sheet's conduction edge less the first's, and for a hole the first's valence edge less the second's. Where a sheet's two faces are of different elements, the one named last faces the other sheet. A polar sheet's free structure may be given either way up. No sheet's stability was tested. Structures are Cartesian, in Å.", "method": "Each free sheet is relaxed in r²SCAN+rVV10 within its structure type, after a rough relaxation in PBEsol. Its band edges against the vacuum are HSE06's, with r²SCAN's shift by spin–orbit coupling. A slightly strained common cell, relaxed in r²SCAN+rVV10, adds the dipole that joining makes. It stands for a twisted or incommensurate stack, on which the spacing and binding depend. The sheets' mixing of states and screening of each other are left out, as are excitons, and an alloy is one ordered cell. All is in VASP, without spin polarisation.", "check_against_measurements": {"summary": "No barrier for electrons was scored against a measurement in this family. Five between dichalcogenides of Mo, W or Pt were missed by 0.07 eV on average (Baranowski 2017, Li 2021, Catanzaro 2023, Zhao 2024, Zhang 2025). The one that was found for another sheet, from MoS₂ into BN, is converted from two measurements for holes that disagree (Xing 2020, Huberich 2026), and the calculation is 1.3 eV under their mean. The barrier for holes failed its check, mostly through doubtful measurements that it missed by up to 2.8 eV, as from WSe₂ into SnS₂ (Zribi 2019). It was 0.4 to 0.5 eV too small into BN from three dichalcogenides (Ulstrup 2019, Sushko 2020, Magorrian 2022), and 0.4 too large from MoSe₂ into PbI₂ (Xiao 2020). From WS₂ into GaS it is 0.97 eV, against 0.58 for stoichiometric GaS and 0.92 for a sulphur-poor film (Lu 2021). The least change below is a guess from those misses. No binding energy was checked.", "properties": {"barrier for electrons": {"bar": "unchecked", "least_change_taken_as_resolved": "0.6 eV"}}, "failed": {"barrier for holes": "an error in a change of 1.12 eV, against a bar of 0.35 and 1.07 for predicting no change, mostly through three doubtful measurements among nine"}}, "caution": "Some of these results are doubtful; see the notes after them.", "first": {"name": "ZrNI", "formula": "ZrNI", "structure_type": "like β-ZrNCl", "edges_against_the_facing_vacuum_eV": {"r2SCAN": {"valence": -5.432, "conduction": -4.397}, "HSE06": {"valence": -5.728, "conduction": -4.191}, "HSE06_with_spin_orbit_shift": {"valence": -5.343, "conduction": -4.175}}, "edges_in_this_cell's_zone": ["Γ", "K"], "gap_eV": 1.168, "least_direct_gap_eV": 2.398, "vacuum_rise_from_far_to_facing_side_eV": -0.0, "before_relaxing": {"symbols": ["I", "Zr", "N", "N", "Zr", "I"], "cell": [[3.62, 0.0, 0.0], [-1.81, 3.135012, 0.0], [0.0, 0.0, 21.206068]], "positions": [[1.81, 1.045004, 7.0], [0.0, 0.0, 9.303034], [-0.0, 2.090008, 9.753034], [0.0, 0.0, 11.453034], [-0.0, 2.090008, 11.903034], [1.81, 1.045004, 14.206068]]}, "relaxed": {"symbols": ["I", "Zr", "N", "N", "Zr", "I"], "cell": [[3.727446, 0.0, 0.0], [-1.863723, 3.228063, 0.0], [0.0, 0.0, 20.955264]], "positions": [[1.863723, 1.076021, 7.0], [0.0, -0.0, 9.203664], [0.0, 2.152042, 9.609057], [0.0, -0.0, 11.346207], [0.0, 2.152042, 11.7516], [1.863723, 1.076021, 13.955264]]}}, "second": {"name": "PtTe2", "formula": "PtTe2", "structure_type": "octahedra, like CdI₂", "edges_against_the_facing_vacuum_eV": {"r2SCAN": {"valence": -4.886, "conduction": -4.085}, "HSE06": {"valence": -4.987, "conduction": -3.945}, "HSE06_with_spin_orbit_shift": {"valence": -4.587, "conduction": -3.94}}, "edges_in_this_cell's_zone": ["Γ", "0.79 Å⁻¹ from Γ"], "gap_eV": 0.646, "least_direct_gap_eV": 1.376, "vacuum_rise_from_far_to_facing_side_eV": 0.0, "before_relaxing": {"symbols": ["Te", "Pt", "Te"], "cell": [[3.9182, 0.0, 0.0], [-1.9591, 3.393261, 0.0], [0.0, 0.0, 17.092035]], "positions": [[0.0, 2.262174, 7.0], [0.0, 0.0, 8.546017], [1.9591, 1.131087, 10.092035]]}, "relaxed": {"symbols": ["Te", "Pt", "Te"], "cell": [[3.96068, 0.0, 0.0], [-1.98034, 3.43005, 0.0], [0.0, 0.0, 16.809308]], "positions": [[-0.0, 2.2867, 7.0], [-0.0, 0.0, 8.404654], [1.98034, 1.14335, 9.809308]]}}, "alignment": "type II, with electrons in ZrNI and holes in PtTe₂, 0.29 eV apart", "barriers_from_first_into_second_eV": {"electron": 0.358, "hole": -0.88}, "stack": {"principal_strains": [[0.0105, 0.0105], [-0.0102, -0.0102]], "spacing_A": 3.85, "rigid_binding_meV_per_A2": 14.18, "rise_of_second_sheet_by_the_dipole_eV": 0.124, "before_relaxing": {"symbols": ["I", "Zr", "N", "N", "Zr", "I", "I", "Zr", "N", "N", "Zr", "I", "I", "Zr", "N", "N", "Zr", "I", "I", "Zr", "N", "N", "Zr", "I", "I", "Zr", "N", "N", "Zr", "I", "I", "Zr", "N", "N", "Zr", "I", "I", "Zr", "N", "N", "Zr", "I", "I", "Zr", "N", "N", "Zr", "I", "I", "Zr", "N", "N", "Zr", "I", "I", "Zr", "N", "N", "Zr", "I", "I", "Zr", "N", "N", "Zr", "I", "I", "Zr", "N", "N", "Zr", "I", "I", "Zr", "N", "N", "Zr", "I", "Te", "Pt", "Te", "Te", "Pt", "Te", "Te", "Pt", "Te", "Te", "Pt", "Te", "Te", "Pt", "Te", "Te", "Pt", "Te", "Te", "Pt", "Te", "Te", "Pt", "Te", "Te", "Pt", "Te", "Te", "Pt", "Te", "Te", "Pt", "Te", "Te", "Pt", "Te"], "cell": [[13.580573, 0.0, 0.0], [6.790287, 11.761122, 0.0], [0.0, 0.0, 27.391572]], "positions": [[9.924266, 8.74545, 7.0], [10.446596, 10.85642, 9.203664], [12.013585, 9.348584, 9.609057], [10.446596, 10.85642, 11.346207], [12.013585, 9.348584, 11.7516], [9.924266, 8.74545, 13.955264], [13.580574, 7.840748, 7.0], [14.102904, 9.951719, 9.203664], [15.669893, 8.443882, 9.609057], [14.102904, 9.951719, 11.346207], [15.669893, 8.443882, 11.7516], [13.580574, 7.840748, 13.955264], [17.236882, 6.936046, 7.0], [17.759212, 9.047017, 9.203664], [5.745628, 7.539181, 9.609057], [17.759212, 9.047017, 11.346207], [5.745628, 7.539181, 11.7516], [17.236882, 6.936046, 13.955264], [7.312617, 6.031345, 7.0], [7.834947, 8.142315, 9.203664], [9.401936, 6.634479, 9.609057], [7.834947, 8.142315, 11.346207], [9.401936, 6.634479, 11.7516], [7.312617, 6.031345, 13.955264], [10.968925, 5.126643, 7.0], [11.491255, 7.237614, 9.203664], [13.058244, 5.729777, 9.609057], [11.491255, 7.237614, 11.346207], [13.058244, 5.729777, 11.7516], [10.968925, 5.126643, 13.955264], [14.625233, 4.221941, 7.0], [15.147563, 6.332912, 9.203664], [3.133979, 4.825076, 9.609057], [15.147563, 6.332912, 11.346207], [3.133979, 4.825076, 11.7516], [14.625233, 4.221941, 13.955264], [4.700968, 3.31724, 7.0], [5.223298, 5.42821, 9.203664], [6.790287, 3.920374, 9.609057], [5.223298, 5.42821, 11.346207], [6.790287, 3.920374, 11.7516], [4.700968, 3.31724, 13.955264], [8.357276, 2.412538, 7.0], [8.879606, 4.523508, 9.203664], [10.446595, 3.015672, 9.609057], [8.879606, 4.523508, 11.346207], [10.446595, 3.015672, 11.7516], [8.357276, 2.412538, 13.955264], [12.013584, 1.507836, 7.0], [12.535914, 3.618807, 9.203664], [14.102903, 2.110971, 9.609057], [12.535914, 3.618807, 11.346207], [14.102903, 2.110971, 11.7516], [12.013584, 1.507836, 13.955264], [2.089319, 0.603134, 7.0], [2.611649, 2.714105, 9.203664], [4.178638, 1.206269, 9.609057], [2.611649, 2.714105, 11.346207], [4.178638, 1.206269, 11.7516], [2.089319, 0.603134, 13.955264], [12.535915, 11.459555, 7.0], [6.267957, 1.809403, 9.203664], [7.834946, 0.301567, 9.609057], [6.267957, 1.809403, 11.346207], [7.834946, 0.301567, 11.7516], [12.535915, 11.459555, 13.955264], [16.192223, 10.554853, 7.0], [9.924265, 0.904702, 9.203664], [18.281542, 11.157988, 9.609057], [9.924265, 0.904702, 11.346207], [18.281542, 11.157988, 11.7516], [16.192223, 10.554853, 13.955264], [6.267957, 9.650151, 7.0], [0.0, 0.0, 9.203664], [8.357277, 10.253286, 9.609057], [0.0, 0.0, 11.346207], [8.357277, 10.253286, 11.7516], [6.267957, 9.650151, 13.955264], [16.154003, 8.010748, 20.391572], [17.285717, 9.970935, 18.986918], [15.022288, 9.970935, 17.582264], [12.758859, 6.050561, 20.391572], [13.890574, 8.010748, 18.986918], [11.627145, 8.010748, 17.582264], [12.758859, 2.130187, 20.391572], [13.890574, 4.090374, 18.986918], [11.627145, 4.090374, 17.582264], [9.363716, 8.010748, 20.391572], [10.495431, 9.970935, 18.986918], [8.232002, 9.970935, 17.582264], [9.363716, 4.090374, 20.391572], [10.49543, 6.050561, 18.986918], [8.232001, 6.050561, 17.582264], [9.363716, 0.17, 20.391572], [10.49543, 2.130187, 18.986918], [8.232001, 2.130187, 17.582264], [5.968573, 6.050561, 20.391572], [7.100287, 8.010748, 18.986918], [4.836858, 8.010748, 17.582264], [5.968572, 2.130187, 20.391572], [7.100287, 4.090374, 18.986918], [4.836858, 4.090374, 17.582264], [12.758859, 9.970935, 20.391572], [7.100287, 0.17, 18.986918], [4.836858, 0.17, 17.582264], [2.573429, 4.090374, 20.391572], [3.705144, 6.050561, 18.986918], [15.022288, 6.050561, 17.582264], [2.573429, 0.17, 20.391572], [3.705143, 2.130187, 18.986918], [1.441715, 2.130187, 17.582264], [5.968573, 9.970935, 20.391572], [0.31, 0.17, 18.986918], [11.627145, 0.17, 17.582264]]}, "relaxed": {"symbols": ["I", "Zr", "N", "N", "Zr", "I", "I", "Zr", "N", "N", "Zr", "I", "I", "Zr", "N", "N", "Zr", "I", "I", "Zr", "N", "N", "Zr", "I", "I", "Zr", "N", "N", "Zr", "I", "I", "Zr", "N", "N", "Zr", "I", "I", "Zr", "N", "N", "Zr", "I", "I", "Zr", "N", "N", "Zr", "I", "I", "Zr", "N", "N", "Zr", "I", "I", "Zr", "N", "N", "Zr", "I", "I", "Zr", "N", "N", "Zr", "I", "I", "Zr", "N", "N", "Zr", "I", "I", "Zr", "N", "N", "Zr", "I", "Te", "Pt", "Te", "Te", "Pt", "Te", "Te", "Pt", "Te", "Te", "Pt", "Te", "Te", "Pt", "Te", "Te", "Pt", "Te", "Te", "Pt", "Te", "Te", "Pt", "Te", "Te", "Pt", "Te", "Te", "Pt", "Te", "Te", "Pt", "Te", "Te", "Pt", "Te"], "cell": [[13.580573, 0.0, 0.0], [6.790287, 11.761122, 0.0], [0.0, 0.0, 27.617454]], "positions": [[9.924288, 8.745844, 7.000424], [10.445786, 10.855339, 9.194445], [12.013648, 9.349192, 9.59257], [10.446317, 10.855042, 11.32093], [12.014546, 9.348336, 11.71785], [9.922189, 8.746926, 13.92139], [13.580114, 7.84068, 7.000507], [14.10362, 9.950973, 9.192941], [15.670082, 8.443041, 9.592641], [14.104261, 9.94978, 11.319616], [15.669818, 8.443123, 11.717976], [13.583595, 7.841989, 13.924213], [17.236369, 6.935888, 7.000214], [17.758439, 9.047109, 9.19409], [5.745287, 7.538838, 9.592224], [17.758616, 9.046209, 11.321049], [5.743873, 7.538516, 11.717796], [17.233254, 6.929869, 13.919081], [7.312604, 6.031627, 7.00006], [7.834607, 8.142285, 9.193913], [9.401751, 6.636586, 9.59233], [7.833752, 8.143055, 11.321457], [9.400793, 6.635859, 11.717136], [7.302022, 6.030456, 13.904672], [10.968611, 5.12684, 7.000203], [11.490564, 7.238868, 9.193427], [13.057654, 5.730166, 9.592699], [11.491896, 7.238903, 11.320624], [13.057532, 5.730524, 11.718106], [10.962322, 5.135688, 13.912409], [14.624358, 4.222073, 7.000362], [15.146663, 6.331898, 9.19346], [3.132256, 4.824018, 9.592417], [15.146556, 6.332326, 11.320786], [3.132531, 4.823756, 11.717338], [14.622042, 4.219244, 13.922393], [4.700334, 3.317433, 7.000003], [5.222483, 5.428819, 9.192132], [6.789909, 3.920621, 9.590261], [5.220013, 5.428023, 11.31813], [6.789427, 3.920313, 11.712927], [4.699183, 3.306614, 13.901619], [8.357005, 2.412194, 7.0], [8.879875, 4.524054, 9.191794], [10.446368, 3.016279, 9.591255], [8.880049, 4.526524, 11.317092], [10.446469, 3.017343, 11.715477], [8.358899, 2.417672, 13.892768], [12.013137, 1.507658, 7.000535], [12.536371, 3.619557, 9.193676], [14.102485, 2.110687, 9.593345], [12.536713, 3.620567, 11.320344], [14.103225, 2.110928, 11.719927], [12.014852, 1.515621, 13.915544], [2.088969, 0.603267, 7.000558], [2.611168, 2.714232, 9.193625], [4.178032, 1.206076, 9.591491], [2.609815, 2.713199, 11.320387], [4.178833, 1.204592, 11.716083], [2.091304, 0.597895, 13.920224], [12.535654, 11.459452, 7.000177], [6.267136, 1.80887, 9.191743], [7.835794, 0.300791, 9.59154], [6.267922, 1.807927, 11.31674], [7.836528, 0.301385, 11.715278], [12.545737, 11.456089, 13.907403], [16.191845, 10.554174, 7.000377], [9.924266, 0.904534, 9.193325], [18.281267, 11.157759, 9.593375], [9.925814, 0.904862, 11.319062], [18.281774, 11.158978, 11.719403], [16.200967, 10.558254, 13.914291], [6.267678, 9.649989, 7.000576], [-5.7e-05, -0.000207, 9.194376], [8.356475, 10.253036, 9.593938], [-0.000193, -0.000153, 11.321711], [8.35636, 10.252776, 11.720919], [6.265925, 9.650709, 13.923004], [16.152292, 8.011833, 20.616599], [17.284857, 9.970477, 19.187578], [15.016046, 9.966932, 17.762841], [12.761677, 6.049919, 20.617454], [13.890176, 8.008727, 19.189013], [11.62934, 8.008859, 17.757966], [12.762893, 2.130374, 20.613921], [13.893718, 4.091551, 19.1885], [11.632171, 4.085418, 17.764051], [9.365311, 8.010426, 20.613676], [10.494807, 9.970126, 19.186545], [8.233549, 9.971325, 17.755792], [9.36818, 4.089972, 20.616777], [10.500709, 6.049716, 19.189605], [8.241021, 6.050089, 17.769153], [9.363531, 0.167342, 20.615959], [10.498374, 2.126831, 19.191487], [8.230837, 2.12664, 17.777656], [5.968107, 6.054439, 20.6157], [7.10202, 8.011562, 19.186767], [4.838166, 8.012742, 17.75927], [5.967072, 2.130581, 20.61674], [7.102372, 4.092674, 19.195361], [4.838047, 4.098334, 17.771305], [12.756755, 9.967017, 20.616178], [7.098121, 0.167637, 19.193264], [4.831646, 0.173471, 17.767097], [2.57354, 4.093642, 20.6163], [3.705438, 6.054629, 19.189431], [15.023138, 6.053379, 17.757001], [2.572515, 0.169413, 20.612527], [3.704039, 2.132142, 19.19064], [1.441011, 2.134915, 17.758513], [5.968858, 9.971669, 20.611438], [0.311456, 0.169842, 19.183455], [11.625411, 0.164561, 17.760876]]}}, "notes_on_the_results": {"warnings": ["One barrier is too near zero for this method to settle the type of alignment."]}, "run_times": ["r²SCAN+rVV10 relaxation of a free sheet in VASP, on 9×9 k-points (6 atoms): 434 s on 16 vCPUs (AMD EPYC).", "r²SCAN and HSE06 bands of a free sheet in VASP, on 12×12 k-points, 2 runs (3 to 6 atoms): 158 to 520 s each on 16 vCPUs (AMD EPYC, Intel Xeon).", "r²SCAN bands of a free sheet with spin–orbit coupling in VASP, on 24×24 k-points, 2 runs (3 to 6 atoms): 163 to 272 s each on 16 vCPUs (Intel Xeon).", "r²SCAN+rVV10 relaxation of a free sheet in VASP, on 8×8 k-points (3 atoms): 242 s on 16 vCPUs (AMD EPYC).", "r²SCAN+rVV10 search for the stack's spacing in VASP, on 2×2 k-points (114 atoms): 5,135 s on 60 vCPUs (AMD EPYC).", "r²SCAN+rVV10 relaxation of the stack in VASP, on 2×2 k-points (114 atoms): 4,906 s on 60 vCPUs (AMD EPYC).", "r²SCAN+rVV10 energy and dipole of the stack in VASP, on 2×2 k-points (114 atoms): 1,941 s on 60 vCPUs (AMD EPYC).", "r²SCAN+rVV10 energy and dipole of the stack's lower sheet in VASP, on 2×2 k-points (78 atoms): 1,432 s on 60 vCPUs (Intel Xeon).", "r²SCAN+rVV10 energy and dipole of the stack's upper sheet in VASP, on 2×2 k-points (36 atoms): 348 s on 60 vCPUs (Intel Xeon)."]}